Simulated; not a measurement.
{"series": "A molecule breaks one of a surface atom's bonds (the etchant: F₂; the proton's relay: none; the atom's end groups: I; the atom's bonds to the solid: 3; the kind of bond: one to the solid)", "what_changes": "the surface and its site", "about": "These values are gathered from the members' own records, and the series may have further members that aren't given here. A pair of members is compared in the methods that have both. The methods disagree on it if two put it in opposite orders, each by more than any stated margin, and it's otherwise too close to tell if one is within that margin. Signs are counted likewise. A percentage is null where the mean size is within the margin. Agreement between methods doesn't show that they're right.", "quantities": [{"quantity": "the reaction energy, in eV", "methods_and_checks": ["Plane-wave PAW DFT on slabs in VASP 6.6.1, with no zero-point terms. A learned potential proposed the structures, r²SCAN+rVV10 converged them, and any other method is a single point on those. Where 17 saddles from the same search were set against experiments, mostly for small molecules on silicon and metals, r²SCAN+rVV10's energy from the gas was off by 0.38 eV on average (70% of their mean size), and too low in 16. Against seven measured activation energies of eliminations from silanes, halodisilanes and germanes in the gas, r²SCAN+rVV10 with zero-point terms was off by 0.18 eV on average (8%), and missed our mark on the changes between like reactions (0.28 eV off, or about 100% of their mean size). On those molecules ωB97M-V (7%) and CCSD(T) (5%) met our marks. The highest step of one atom's removal didn't predict the measured activation energies of eight whole etches of Si and SiO₂, and missed our mark. Three of those, all by halogens or their atoms, had a stage for which no path to a stable product was found, and the other five were off by 0.8 eV on average (about 80%). These checks, and any counts of repeated searches, are from calculations in our DFT code, another code. The quickest 26 of 28 steps that were searched afresh in both codes had the same sort of outcome, though in one a search found only a part of the path. Their r²SCAN+rVV10 barriers and other energies differed by a mean 0.018 eV (under 2%), and by at most 0.05 eV but for two reaction energies (0.13 and 0.28 eV), whose searches probably found different products. The other 2 weren't compared. RPBE has no dispersion term, so can put a state that dispersion binds, as it does a large adsorbed molecule, far too high. The methods' agreement is therefore also counted without it."], "members": [{"member": "Ge(100)-(2×1), with one I on each dimer atom; site 1; (*Ge)₂(*GeI)GeI; bond to *GeI (a dimer bond)", "note": "Its own record lists a doubt. A search for the etchant's first reaction there has a record of its own. It's to the lowest product found. The first search's product gives -5.22 eV in r²SCAN+rVV10. In the lowest product one of the etchant's atoms bridges two others. ", "r²SCAN+rVV10": -6.14, "HSE06-D3(BJ)": -5.85, "rev-vdW-DF2": -5.81, "RPBE": -4.98}, {"member": "Si(100)-(2×1), with one I on each dimer atom; site 1; (*Si)₂(*SiI)SiI; bond to *SiI (a dimer bond)", "note": "Its own record lists a doubt. A search for the etchant's first reaction there has a record of its own. Its layer is crowded, and the value includes that strain or its relief. It's to the lowest product found. The first search's product gives -6.02 eV in r²SCAN+rVV10.", "r²SCAN+rVV10": -7.01, "HSE06-D3(BJ)": -6.74, "rev-vdW-DF2": -6.61, "RPBE": -5.74}], "agreement": {"margin": 0.03, "all methods but RPBE": {"on_each_member's_sign": {"agree": 2, "disagree": 0}, "on_each_pair's_order": {"agree": 1, "disagree": 0}}, "all methods": {"on_each_member's_sign": {"agree": 2, "disagree": 0}, "on_each_pair's_order": {"agree": 1, "disagree": 0}}, "HSE06-D3(BJ) against r²SCAN+rVV10": {"on_each_member's_sign": {"agree": 2, "disagree": 0}, "on_each_pair's_order": {"agree": 1, "disagree": 0}, "mean_difference": 0.28, "mean_absolute_difference_as_percent_of_the_mean_size": 4.3, "mean_absolute_difference_in_changes_between_members_as_percent_of_their_mean_size": 2.3}, "rev-vdW-DF2 against r²SCAN+rVV10": {"on_each_member's_sign": {"agree": 2, "disagree": 0}, "on_each_pair's_order": {"agree": 1, "disagree": 0}, "mean_difference": 0.365, "mean_absolute_difference_as_percent_of_the_mean_size": 5.6, "mean_absolute_difference_in_changes_between_members_as_percent_of_their_mean_size": 8.0}, "RPBE against r²SCAN+rVV10": {"on_each_member's_sign": {"agree": 2, "disagree": 0}, "on_each_pair's_order": {"agree": 1, "disagree": 0}, "mean_difference": 1.21, "mean_absolute_difference_as_percent_of_the_mean_size": 18.5, "mean_absolute_difference_in_changes_between_members_as_percent_of_their_mean_size": 12.6}}}]}